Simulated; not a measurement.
{"step": "AlH(CH3)2* → AlH(CH3)* + CH3*", "covered_by": "CH3*, 7 in the cell, or 6.5 a nm²", "face": "RuAl(100)", "about": "Part of a network of reactions for the thermal atomic layer deposition of RuAl on itself. The slab was cut from the crystal at rev-vdW-DF2's lattice (a = 2.993 Å), and is 8.8 Å thick, with its lowest 57% of atoms held and Al outermost. In rev-vdW-DF2 it had the lowest surface energy of 8 endings of 5 low-index faces that aren't polar, each in its smallest cell, at chemical potentials midway between those of the film's equilibria with its two neighbouring solids. In rev-vdW-DF2's tests of this slab with Cl, CO and an adatom, a finer k-mesh than the energies' moved an energy of adsorption by up to 0.02 eV (0.9%), a wider cell (where the site was the same) by 0.02 eV (0.9%), and more held layers by 0.02 eV (1.2%), where the percentages are of those energies' mean size.", "method": "Plane-wave PAW DFT in our DFT code. rev-vdW-DF2 made the structures and vibrations, from starts that learned potentials proposed, and r²SCAN+rVV10, optB88-vdW and RPBE are single points on those structures. optB88-vdW is close kin to rev-vdW-DF2, so their agreement shows little. RPBE has no dispersion, so it binds large fragments too weakly, to the slab and to each other. A star marks what is adsorbed. Energies are electronic, with no zero-point energy unless they say so. PET-MAD ran with D3 dispersion. The slab is Al48Ru36, with its lowest 48 atoms held, in a cell of 1.07 nm² by 25 Å, with a dipole correction. Its k-mesh is 2×2 shifted for structures and 3×3 for energies, which are extrapolated from a Gaussian smearing of 0.2 eV. Each energy had a search for lower electronic states. rev-vdW-DF2's also tested for a magnet, and the other methods have spin only where it found one. In a bond or a structure the slab's atoms are marked (s) and the layer's (l), and z is from the slab's highest atom under the layer alone. Atoms count as bonded within 1.22 times the sum of their covalent radii plus 0.1 Å, and hollows of different stacking aren't told apart. Wavenumbers are with the slab held still, so by the reduced mass the stretch of a bond to one of its atoms is too low, by up to about half where that atom is much the lighter. The layer is held still too, so the stretch of a heavy atom's bond to one of its light atoms can be several times too low. The layer's copies are spectators, and whatever the equation names is added to them. Every structure has that same count, which stay whole on the slab but are arranged anew, and its energy is taken against the layer alone, as its own search arranged it, which needn't be the lowest way. What is added can squeeze the spectators into the rest of a small cell, which can cost more than on a wide face at this coverage. Only a metal atom that is added, bare or in a complex, may bond to spectators, and not if one of its ligands is their like. Any other bond to one counts as another species, and so as another step. Whether such a layer would form, or last at a process's temperature, isn't tested here. Each reactant and product is at its lowest found, in a cell of its own with the whole layer. But AlH(CH3)2* was sought by landing the free molecule, so a lower form may lie behind a barrier. A path may pass through such a form, and the values still count from the given one.", "the_layer_alone_in_rev-vdW-DF2": {"copies_by_their_bonds": {"C to 1 Al": 7}}, "search": "The learned potential PET-MAD began 18 scans and 40 guesses with the bonds half made, tried tops in 80 further arrangements of the spectators, and refined the lowest. DFT tried 1 of its lowest paths, and a lower one may exist. Moves between sites, of the spectators too, are taken to be faster than the step.", "known_errors": ["Against 15 barriers of small molecules on Ru, Rh, Ir and NiAl, derived from measurements (three are those of functionals that match molecular beams, one of them RPBE), the mean absolute error was 0.41 eV (46% of the mean size) in rev-vdW-DF2, 0.50 (55%) in r²SCAN+rVV10, 0.35 (39%) in optB88-vdW and 0.16 (18%) in RPBE. On average rev-vdW-DF2 put the 7 from the gas 0.56 eV (77%) too low, the 5 splittings on the surface 0.29 eV (31%) too low and the 3 recombinations 0.28 eV (22%) too high. In rev-vdW-DF2, 29 differences between them of over 0.2 eV (0.87 on average) were 58% off, and 86% had the right sign. So rev-vdW-DF2 missed our pass mark (0.2 eV and 25%, with differences under 50% off and 85% right in sign). RPBE met it. Trends between faces are barely tested. No measured case had a halogen, a precursor or a large ligand, or was on Mo or a silicide.", "In all 26 whole reactions that were checked against tabulated enthalpies (of metal halides, carbonyls and RuO₄), all four methods put the way from the gaseous precursor to the film too far uphill, by a mean 1.6 to 1.9 eV a molecule (47% to 57% of the mean size). Their spread doesn't show this error, and how it's shared among the steps is unknown.", "That check is of clean faces. Among spectators only two values were checked, water's binding among O on Ru and CO's barrier to burning among O on Rh (with 0.44 of a layer, against the measured 0.5), and the mean absolute error was 0.18 eV (20% of the mean size) in rev-vdW-DF2, 0.33 (37%) in r²SCAN+rVV10, 0.18 (21%) in optB88-vdW and 0.27 (30%) in RPBE. These are too few for a pass.", "A lower arrangement may exist. A fragment that is no step's reactant has seldom had such a start.", "Of 161 random states and tops on covered faces, a search twice as long from another seed found one lower by over 0.1 eV for 29 (18%), by 1.12 eV at most, and only a higher one for 25. It found one for 1 of the 2 that had none.", "In 14 random cases with no spin in the narrower cells, VASP's r²SCAN+rVV10 gave the saddles' heights over their two ends within 0.008 eV of this program's on average (1.0% of their mean size), and 0.04 eV at worst."], "outcome": "The top is a saddle that was converged on DFT's forces, with a negative curvature along its mode. DFT relaxations from its two sides gave the structures before and after it. Those could stop at 0.05 eV/Å, so either may be a shelf and no true minimum.", "top_above_the_reactants_eV": {"covered": {"rev-vdW-DF2": 1.06, "r²SCAN+rVV10": 1.19, "optB88-vdW": 1.04, "RPBE": 1.06, "range": "0.15 eV, 14% of their mean size (0.15 eV without RPBE)"}, "clean": {"rev-vdW-DF2": 0.67, "r²SCAN+rVV10": 0.81, "optB88-vdW": 0.65, "RPBE": 0.69}}, "top_above_the_free_molecule_eV": {"covered": {"rev-vdW-DF2": -0.16, "r²SCAN+rVV10": -0.4, "optB88-vdW": -0.14, "RPBE": 1.36, "range": "1.76 eV, 342% of their mean size (0.26 eV without RPBE)", "signs": "differ, but only by RPBE's"}, "clean": {"rev-vdW-DF2": -1.32, "r²SCAN+rVV10": -1.43, "optB88-vdW": -1.32, "RPBE": -0.59}}, "top_above_the_products_eV": {"covered": {"rev-vdW-DF2": 0.5, "r²SCAN+rVV10": 0.42, "optB88-vdW": 0.55, "RPBE": 0.63, "range": "0.21 eV, 40% of their mean size (0.13 eV without RPBE)"}, "clean": {"rev-vdW-DF2": 0.17, "r²SCAN+rVV10": 0.09, "optB88-vdW": 0.21, "RPBE": 0.34}}, "reaction_energy_eV": {"covered": {"rev-vdW-DF2": 0.55, "r²SCAN+rVV10": 0.77, "optB88-vdW": 0.49, "RPBE": 0.42, "range": "0.35 eV, 63% of their mean size (0.28 eV without RPBE)", "signs": "agree"}, "clean": {"rev-vdW-DF2": 0.5, "r²SCAN+rVV10": 0.72, "optB88-vdW": 0.45, "RPBE": 0.34}}, "rise_of_the_top_from_the_clean_face_eV": {"rev-vdW-DF2": 1.16, "r²SCAN+rVV10": 1.03, "optB88-vdW": 1.18, "RPBE": 1.95, "range": "0.92 eV, 69% of their mean size (0.15 eV without RPBE)", "signs": "agree"}, "entrance": "PET-MAD pressed the molecule through the layer onto the slab and lifted it off in several ways, and DFT relaxed only the highest point of the lowest one or two, with the height of its centre held and springs that keep its bonds from stretching far, which can raise it. A point whose layer then moved by over 0.8 Å is passed over, so the easiest way in may be lower. It lay 5.1 Å from the slab, and at -0.21 eV against the free molecule in rev-vdW-DF2. So no clear barrier over the gas was seen, but the potential may hide one further in. The layer moved by up to 0.3 Å in that relaxation, so a point further in may lie higher.", "rates": {"about": "By transition-state theory, at kT/h over the highest in free energy of the top and the two sides, with no tunnelling, diffusion or count of equivalent paths. Where two fragments meet, a constant is per site, and is to be multiplied by both coverages. The adsorbate's atoms vibrate harmonically on a rigid slab, with imaginary modes and those under 50 cm⁻¹ raised to that, which understates the entropy of what is loosely bound. They leave out the layer's own vibrations and the entropy of its arrangements.", "°C": [200, 300, 400], "forward": {"rev-vdW-DF2_zero_point_change_to_the_top_eV": -0.07, "rev-vdW-DF2_prefactor_over_the_top_at_300_°C_per_s": "1.3e+13", "log10_rate_constant_per_s": {"rev-vdW-DF2": [2.5, 4.4, 5.8], "r²SCAN+rVV10": [1.1, 3.3, 4.8], "optB88-vdW": [2.7, 4.6, 5.9], "RPBE": [2.6, 4.5, 5.8], "range": [1.6, 1.3, 1.1], "range_without_RPBE": [1.6, 1.3, 1.1]}}, "backward": {"rev-vdW-DF2_zero_point_change_to_the_top_eV": -0.03, "rev-vdW-DF2_prefactor_over_the_top_at_300_°C_per_s": "3.8e+12", "log10_rate_constant_per_s": {"rev-vdW-DF2": [7.5, 8.5, 9.1], "r²SCAN+rVV10": [8.4, 9.2, 9.7], "optB88-vdW": [7.0, 8.0, 8.7], "RPBE": [6.2, 7.3, 8.1], "range": [2.2, 1.9, 1.6], "range_without_RPBE": [1.4, 1.2, 1.0]}}, "from_the_gas": {"about": "Of an ideal gas that is trapped at every collision, and then either leaves or takes this step, on 15 sites a nm². It assumes a free way to where the path begins, which may be a ready hole in the layer, so the real chance may be orders of magnitude lower.", "collisions_per_site_and_s_at_10_Pa": [11000.0, 9600.0, 8900.0], "log10_chance_per_collision_if_the_way_in_is_free": {"rev-vdW-DF2": [-5.3, -5.4, -5.4], "r²SCAN+rVV10": [-2.7, -3.3, -3.6], "optB88-vdW": [-5.5, -5.5, -5.6], "RPBE": [-21.5, -18.7, -16.8], "range": [18.8, 15.4, 13.2], "range_without_RPBE": [2.8, 2.2, 2.0]}}}, "in_rev-vdW-DF2": {"apart": {"AlH(CH3)2*": "Al to 4 Al and 1 Ru; C to 1 Al; H to 1 Al", "AlH(CH3)*": "Al to 4 Al and 1 Ru; H to 1 Al", "CH3*": "C to 1 Al"}, "along_the_path": {"before": {"eV_against_the_top_on_the_structures_mesh": -0.93, "parting_Al1–C2_Å": 2.11, "bonded": "Al to 4 Al and 1 Ru; C to 1 Al; H to 1 Al"}, "top": {"eV_against_the_top_on_the_structures_mesh": 0.0, "parting_Al1–C2_Å": 3.55, "bonded": "Al to 4 Al and 1 Ru; C to 2 Al; H to 1 Al"}, "after": {"eV_against_the_top_on_the_structures_mesh": -0.13, "parting_Al1–C2_Å": 4.1, "bonded": "Al to 4 Al and 1 Ru; C to 1 Al; H to 1 Al"}}, "at_the_top": {"bonds_to_the_slab_Å": {"Al1–Ru(s)": [2.55], "Al1–Al(s)": [2.58, 2.76, 2.91, 2.96], "C2–Al(s)": [2.18, 2.3], "H10–Al(s)": [1.69]}, "own_bonds_Å": {"Al1–C6": 1.97, "Al1–H10": 1.76}, "bader_charge_e": -0.42, "bader_charges_e": {"Al1": 1.83, "C2": -0.86, "C6": -0.71}, "work_function_eV": {"the_layer_alone": 5.05, "with_it": 4.81}, "wavenumbers_cm-1": "155i 99 149 153 172 189 221 230 233 325 361 585 596 621 644 698 1161 1170 1278 1354 1375 1390 1401 1510 2890 2919 2940 3011 3039 3040", "to_the_nearest_spectators_Å": ["H4–H(l) 1.82", "H3–H(l) 2.27", "H10–H(l) 2.38"], "structure_Å": "Al1 0.00 0.00 1.32; C2 0.25 3.54 1.58; H3 0.24 4.53 2.08; H4 -0.71 3.14 1.97; H5 1.07 2.95 2.03; C6 0.07 -0.57 3.20; H7 1.13 -0.68 3.50; H8 -0.46 -1.51 3.40; H9 -0.37 0.22 3.84; H10 1.64 0.66 1.38; Ru(s) -0.36 0.15 -1.20; Al(s) 0.09 -2.14 -0.42; Al(s) -0.63 2.44 -0.24; Al(s) 1.93 0.61 -0.28; Al(s) -2.57 -0.31 -0.01; Al(s) 0.85 4.58 -0.24; H(l) -2.47 3.10 2.44; H(l) 1.20 6.58 2.16; H(l) 3.24 -0.82 2.33"}}, "notes": ["In RPBE the reactant lies above the free molecule at this structure, so barriers and rates from that state mean little there."], "run_times": ["a search for a fragment's layers with the learned potential PET-MAD (140 atoms): 3,608 s on 16 vCPUs (AMD EPYC).", "anneals by molecular dynamics, and relaxations with a learned potential, and not DFT (112 atoms): 121 s on one shared H100.", "relaxations with a learned potential, and not DFT (112 atoms): 1 s on one shared H100.", "rev-vdW-DF2 relaxation of a slab in our DFT code, 5 runs (112 atoms): 65 to 87 s each on 16 vCPUs (AMD EPYC).", "rev-vdW-DF2 single point on a slab in our DFT code, with a search for lower electronic states, 3 runs (112 to 122 atoms): 34 to 438 s each on 16 vCPUs (AMD EPYC, Intel Xeon).", "a search for a fragment's poses with the learned potential PET-MAD (94 atoms): 849 s on 16 vCPUs (AMD EPYC).", "a search for a step's saddles with the learned potential PET-MAD, 2 runs (94 to 122 atoms): 2,547 to 2,787 s each on 16 vCPUs (AMD EPYC).", "a search for a fragment's poses among spectators with the learned potential PET-MAD (122 atoms): 957 s on 16 vCPUs (AMD EPYC).", "rev-vdW-DF2 search for a saddle and its ends in our DFT code, with the learned potential PET-MAD choosing the steps (122 atoms): 1,487 s on 16 vCPUs (Intel Xeon).", "r²SCAN+rVV10 single point on a slab in our DFT code, with a search for lower electronic states, 2 runs (112 to 122 atoms): 121 to 257 s each on 16 vCPUs (AMD EPYC, Intel Xeon).", "optB88-vdW single point on a slab in our DFT code, with a search for lower electronic states, 2 runs (112 to 122 atoms): 37 to 53 s each on 16 vCPUs (AMD EPYC).", "RPBE single point on a slab in our DFT code, with a search for lower electronic states, 2 runs (112 to 122 atoms): 32 to 37 s each on 16 vCPUs (AMD EPYC).", "rev-vdW-DF2 force constants of an adsorbate by finite differences in our DFT code, 2 runs (122 atoms): 299 to 1,161 s each on 16 vCPUs (AMD EPYC, Intel Xeon)."]}